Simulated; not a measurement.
{"formula": "Y2Al2Sn", "space_group": "P4/mbm", "property": "optical response and colour of a metal", "method": {"name": "r²SCAN", "program": "dft", "known_error": "In our tests on 21 metals, its reflectance near 633 nm missed the measured one by 4 percentage points in the median, but by 19 to 28 in copper, TiN and AuAl₂, and in an earlier test by 38 in VN."}, "notes": ["The spectrum is that of independent particles, without local fields or spin–orbit coupling. The free electrons' damping isn't calculated, but taken as 0.1 eV. The transitions between bands are smeared by 0.1 eV, and their lifetimes, which would smooth peaks and dips, are left out.", "A reflectance is a flat surface's at normal incidence, and the colour is that of its mirror reflection in daylight. They and ε are means over polarisations. The film is free-standing and has that mean ε, and the sunlight is AM1.5G. The sphere is far smaller than the wavelength, and a value for a range is a mean over photon energy. The dip is the lowest clear local minimum from 390 to 750 nm, and its place is only rough.", "The lowest plasmon is taken as the first energy at which ε₁ rises through zero with an ε₂ under 2, or under 5 if that zero is sharp. The strongest peak of energy loss can lie far higher. Over 8 eV ε₁ often grazes zero, so the plasmon can be many eV wide, and another zero could have counted. Its energy hasn't been tested against measurement."], "values": {"unscreened_plasma_energy_of_free_electrons_eV": 3.11, "least_unscreened_plasma_energy_over_polarisations_eV": 2.67, "polarisation_of_plasmon_and_onset": "across c", "lowest_plasmon_eV": 13.82, "interband_onset_eV": null, "reflectance_percent": {"450 nm": 52, "550 nm": 55, "633 nm": 57, "650 nm": 56}, "permittivity_at_633_nm": {"ε1": -2.0, "ε2": 24}, "dip_in_reflectance": {"wavelength_nm": 430, "reflectance_percent": 49}, "interband_ε2": {"0.5 eV": 52, "0.75 eV": 47, "1 eV": 52, "1.25 eV": 41, "1.5 eV": 25, "2 eV": 23, "3 eV": 15, "5 eV": 7.4}, "plasmonic_quality_−ε1/ε2_at_633_nm": 0.08, "colour_CIELAB": {"L*": 79, "a*": 0, "b*": 3, "C*": 3}, "sunlight_absorbed_by_an_opaque_piece_percent": 41, "daylight_through_a_10_nm_film_percent": 22, "width_of_hyperbolic_range_eV": 0.0, "absorption_of_a_small_sphere_in_water_um2_per_um3": {"400 to 700 nm": 14, "700 to 1350 nm": 4.6}, "mean_interband_ε2_from_800_to_2500_nm": 45}, "structure": {"cell": {"a": 7.249, "c": 4.507}, "sites": [["Y", "4g", 0.1716, 0.6716, 0], ["Al", "4h", 0.3754, 0.8754, 0.5], ["Sn", "2b", 0, 0, 0.5]], "relaxed_in": "r²SCAN", "starting_structure": "a calculated one from the Alexandria database"}, "ground_state": {"method": "r²SCAN", "program": "dft", "energy_above_hull_meV_per_atom": 114, "magnetic_order": "none"}, "notes_on_the_results": {"notes": ["The free electrons' plasma energy is 3.11 eV (3.3 across c and 2.7 along c). The plasmon is given for light polarised across c, where the crystal conducts best. That polarisation's ε₁ first rises through zero at 0.37 eV, but with an ε₂ of 74 that is too damped to count as a plasmon. The lowest zero that is sharp, or has little loss, is the plasmon at 13.82 eV.", "Up to 8 eV, the mean ε₂ of the transitions between bands has a local peak of 53 at 0.6 eV. For light polarised across c, the ε₂ of the transitions between bands is already over 1 at 0.3 eV, the lowest energy that is looked at, so no onset is given. A clear window, in which it stays under 1 just above the plasmon, is looked for only where the plasmon lies under 5 eV.", "At 633 nm, by axis, ε is −4.5 + 28i across c and 3.0 + 16i along c. Depending on the polarisation, it reflects 62% across c and 48% along c, a contrast of 14 points.", "The absorption of a small sphere of it in water has no strong, clear peak between 0.5 and 5 eV, but rises to 76 μm² per μm³ by 5 eV. The sphere's plasmon needs ε₁ near −3.5 and a small ε₂.", "From 2.71 eV to 4.14 eV, ε₁ is negative for one polarisation and positive for another, and that is the widest of several such stretches. But to count as hyperbolic it has to be larger in size than ε₂ in both, and no such range is 0.05 eV wide. Within that stretch it comes nearest at 3.32 eV, where ε is −8.4 + 14i across c and 5.1 + 12i along c."]}, "run_times": {"this_property": ["r²SCAN single point with independent-particle optics (10 atoms, 250 k-points, 131 bands, k·p interpolation between the k-points): 1.8 min on 4 vCPUs (Intel Xeon)."]}}